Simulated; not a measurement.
{"formula": "Sr2Ni2Au", "space_group": "Immm", "property": "electric field gradients and quadrupole couplings", "method": {"name": "r²SCAN", "program": "our DFT code", "known_error": "In our tests on 74 crystals, none a known magnet or with a U, 83 quadrupole couplings lay typically 10% from the measured ones, but small ones can be far off, and in four salts with nearly degenerate d orbitals Fe's Mössbauer splittings were mostly 1.6 to 3 times too large."}, "notes": ["The gradients are for atoms at rest. Vzz is the tensor's principal value of largest size. A coupling is the size of eQVzz/h, for the isotope's tabulated quadrupole moment Q (Stone, IAEA, INDC(NDS)-0833, 2021). The gradients are calculated with harder PAW data than usual, which can change the gradients at elements other than Au by about a tenth.", "Spin–orbit coupling is left out, which can move the gradients at and beside Au. In our tests it moved some heavy elements' by next to nothing, and Bi's in Bi₂Se₃ by over half.", "The gradient at Ni is less sure than the known error says. In our repeats of gradients over 0.3 × 10²¹ V/m² that passed our other checks, our DFT code's and VASP's sizes differed by over a quarter at 17 of 48 sites of Ni and 12 of 44 of Ir, against 4% of all others.", "The gradients are those of the magnetic state, whose order, uneven filling of the orbitals or slight distortion can give a site a gradient or an asymmetry that the structure's symmetry forbids. Where it makes a site's atoms differ, the largest is given. An NQR line leaves out the hyperfine field of that order, which would split it."], "caution": "Some of these results are doubtful; see the notes after them.", "values": {"sites": {"Sr": {"Vzz_1e21_V_per_m2": -5.6, "asymmetry": 0.66, "isotope": "87Sr", "quadrupole_coupling_size_MHz": 41.3, "highest_NQR_line_MHz": 6.63}, "Ni": {"Vzz_1e21_V_per_m2": 2.92, "asymmetry": 0.07, "isotope": "61Ni", "quadrupole_coupling_size_MHz": 11.4, "highest_NQR_line_MHz": 5.72}}}, "structure": {"cell": {"a": 4.492, "b": 5.276, "c": 9.161}, "sites": [["Sr", "4i", 0, 0, 0.3027], ["Ni", "4g", 0, 0.2627, 0], ["Au", "2b", 0, 0.5, 0.5]], "relaxed_in": "r²SCAN", "starting_structure": "a guess, made by putting other elements into a known structure and scaling its cell"}, "ground_state": {"method": "r²SCAN", "program": "our DFT code", "energy_above_hull_meV_per_atom": 142, "magnetic_order": "ferromagnetic", "kind_of_order_is_decided_in_this_method": false}, "notes_on_the_results": {"notes": ["By Löwdin's projections, Au's d orbitals hold 9.65 electrons, and dxy + dx²−y² − (dxz + dyz)/2 − dz² is +0.03, with z along the axis of Vzz. These counts move charge from anions to cations, so they compare only between sites with like neighbours, and to about 0.03 electron. A positive imbalance makes Vzz more positive, but uneven p orbitals, which aren't counted, often outweigh it.", "At Sr and Ni, a coarser mesh of k-points may change the gradient by up to a quarter, or by 0.04 × 10²¹ V/m² where it is small.", "Where the asymmetry is near 1, Vzz's sign and axis say little.", "The remaining notes are on the crystal's structure and ground state.", "The magnetic order is undecided, since the lowest states are too close to rank with confidence. DFT often gives a metal weak moments that the real one lacks, so this one's may not be real."]}, "run_times": {"this_property": ["Our DFT code, r²SCAN single point with electric field gradients, 2 runs (5 atoms, spin-polarised, 800 eV cutoff): 84 s (1,944 k-points) and 2.4 min (3,888 k-points) on 16 vCPUs (AMD EPYC).", "Our DFT code, r²SCAN single point (5 atoms, 784 k-points, spin-polarised): 2.4 min on 4 vCPUs (AMD EPYC).", "Together these used 71 vCPU-minutes."]}}